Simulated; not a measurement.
{"material": "amorphous Si₃N₄", "defect": "Sr in place of Si", "method": "These results are calculated by density functional theory, in the hybrid HSE06 unless a key names another functional. The film is modelled by 6 periodic cells, with no surface, which were chosen from 32 for a low energy, a wide gap and few dangling bonds. First learned NEP potentials quenched them from the melt at about 20 K/ps and a chosen density, with springs against gas molecules, and the learned PET-MAD-S 1.6 annealed those. r²SCAN then aged each by keeping whichever of over 100 local disturbances lowered it, and r²SCAN+rVV10 relaxed it to zero stress. Plain r²SCAN then relaxed its atoms once more. Each site is a random Si atom of a cell. The film only relaxes about the defect, and isn't melted or annealed with it, so an impurity that was there during growth may be bonded otherwise. Our plane-wave PAW DFT code relaxed each charge at fixed volume and spin, first in r²SCAN (500 eV) from distorted starts and from the neighbouring charges' structures, and then in HSE06 (450 eV) from the best of those, at Γ. Spin–orbit coupling and zero-point motion are left out. Charged cells have Kumagai and Oba's correction, and vertical levels that of Gake et al., both in our own code, with the film's dielectric constants from perturbation theory in r²SCAN, at Γ in one to three of its cells. A carrier that is trapped away from the defect gets a point charge of its own, even in a neutral cell. Where such a neutral has one pair and no spin, the defect's point charge is shifted by the dipole of the ions' moves. With a distant carrier the correction is rough, and can be off by more than the error stated below.", "known_error": "In our tests, mostly on vacancies, H and main-group guests in oxides and nitrides, a site's thermodynamic level in HSE06 moved by 0.05 eV in VASP at the same structures (root mean square), by 0.2 in a cell four times as large, and by 0.2 with 60% more starts, which moved a mean of six sites by 0.1. Most hardly moved, and a few by 1 eV or more. Those starts moved HSE06's vertical levels by 0.4 eV, and formation energies in both HSE06 and r²SCAN by 0.2, apart from two sites in Si₃N₄. Where we compared them, HSE06's gaps of such cells lay from about 1.5 eV under measured ones (SiO₂ and AlN) to about 1 over (Nb₂O₅), so whether a level near an edge is in a real film's gap isn't settled.", "check_against_measurements": "We found no measured level of an identified defect in an amorphous nitride. In HSE06, eleven vertical levels in amorphous oxides were 0.9 eV from measured absorption, photoemission and detrapping energies (root mean square), which misses our bar of 0.6, though an absorption also has the attraction that these leave out. The error in a change was 1.2 eV, against 2.1 for predicting none. HSE06's thermodynamic levels in two silicate glasses failed against redox potentials in melts: under 80% of pairs were in order, and changes were worse than predicting none. A melt compensates each charge and these cells don't, and the errors follow the defect's charge, by about 1 eV for each unit.", "definitions": "A level is the Fermi level at which two relaxed charges are equal in energy, whatever barrier lies between them. A vertical level keeps the atoms of its first charge, and has no attraction between electron and hole. Each method's edges are its own highest filled and lowest empty levels of the same cell with nothing added. They can be tail states, and they and the film's own traps can lie on the miscoordinated atoms that a fast quench leaves. U is the level at which a charge gains an electron less that at which it loses one. It is given only at sites where every carrier is on or beside the defect, and the spin on the Sr changes in both steps with no bond between anions made or broken, so its mean needn't be the difference of the mean levels. A carrier counts as spread if under about half of it lies in a sphere of 15 atoms' volume. So small a cell can't hold a shallow, hydrogen-like state. A state with no unpaired electron is spin-restricted. Each method has its own state of each charge, which is the lowest that it found before any correction, except that one with a spread carrier has to be 0.7 eV lower to count, and one with a carrier trapped elsewhere 0.5 eV. Charges that weren't tried can be lower, as the film itself can trap further carriers. A bond is any contact within 0.45 Å of the covalent radii's sum that no third atom bridges at over 80°. But two cations, or two anions, that have two N or O neighbours in common count as bonded only if they share a filled orbital near the gap. Formation energies have the Fermi level at the method's own valence edge, and exchange atoms with fcc Sr and Si. They leave out what the glass itself gained, where undoing the defect shows a gain. If the Sr held all the change, its formal valence would be the charge plus 4. An atom's spin or share is that in its Voronoi cell. Where a state lists contacts between the film's cations, two that have an N or O neighbour in common appear only if they share a filled orbital near the gap. A real bond can be missing from that list.", "charges_tried": ["0", "−1", "−2"], "site": "5 of 6", "place_angstrom": [1.6, 10.38, 6.49], "bonds_of_the_Si_that_was_there_in_r2scan": "N at 1.71, N at 1.73, N at 1.73, N at 1.75 Å", "the_host_cells_atoms_by_number_of_bonds_in_r2scan": {"N": {"3": 62, "4": 2}, "Si": {"4": 46, "5": 2}}, "structure_before_relaxing_made_from_the_r2scan_host": {"lattice_angstrom": [[10.525, -0.231, 0.111], [-0.231, 10.888, -0.115], [0.111, -0.115, 10.634]], "positions_angstrom": {"N1": [6.14, 2.13, 5.63], "N2": [4.15, 8.65, 9.41], "N3": [0.0, 9.87, 6.11], "N4": [9.1, 1.1, 1.69], "N5": [2.66, 4.14, 2.03], "N6": [0.7, 3.73, 5.88], "N7": [0.6, 5.98, 2.21], "N8": [2.1, 9.37, 7.78], "N9": [10.3, 8.04, 4.06], "N10": [5.44, 8.87, 4.57], "N11": [0.12, 5.37, 7.87], "N12": [2.52, 6.54, 8.42], "N13": [10.25, 6.74, 10.46], "N14": [2.95, 8.1, 3.12], "N15": [2.86, 10.4, 5.28], "N16": [4.92, 2.4, 8.09], "N17": [0.61, 7.28, 6.35], "N18": [9.26, -0.08, 9.71], "N19": [9.66, 2.34, 9.97], "N20": [4.09, 3.38, 10.2], "N21": [3.01, 10.22, 1.38], "N22": [3.93, 6.18, 0.25], "N23": [1.98, 7.76, 0.43], "N24": [7.97, 9.68, 3.12], "N25": [8.22, 8.2, 5.68], "N26": [0.35, 0.19, 3.72], "N27": [6.12, 10.61, 1.55], "N28": [1.26, 1.12, 6.49], "N29": [5.15, 4.62, 6.05], "N30": [10.47, 2.83, 3.38], "N31": [7.03, 5.16, 3.85], "N32": [1.1, 1.26, 0.99], "N33": [8.49, 5.02, 9.68], "N34": [3.44, 2.35, 5.84], "N35": [2.41, 1.85, 3.49], "N36": [1.78, 5.57, 4.56], "N37": [8.13, 8.81, 0.47], "N38": [6.83, 9.54, 8.66], "N39": [6.42, 5.4, 0.99], "N40": [5.69, 7.95, 1.97], "N41": [5.95, 7.3, 7.39], "N42": [8.55, 3.98, 1.61], "N43": [3.24, 7.78, 5.89], "N44": [8.38, 3.35, 5.62], "N45": [6.32, 7.19, 10.03], "N46": [8.67, 6.76, 2.26], "N47": [4.72, 10.14, 7.23], "N48": [7.15, 2.58, 10.06], "N49": [4.84, 0.74, 3.73], "N50": [4.03, 1.66, 1.36], "N51": [7.44, 1.88, 3.26], "N52": [3.21, 0.65, 9.47], "N53": [7.64, 5.71, 6.67], "N54": [7.04, 10.66, 5.75], "N55": [5.97, 4.81, 8.76], "N56": [2.23, 3.36, 8.13], "N57": [9.67, 5.49, 4.77], "N58": [7.55, 1.21, 7.78], "N59": [4.93, 3.42, 3.47], "N60": [4.44, 6.27, 3.86], "N61": [1.66, 4.91, 10.36], "N62": [8.75, 7.65, 8.43], "N63": [0.15, 9.09, 1.59], "N64": [9.34, 1.27, 5.51], "Si65": [6.0, 5.54, 7.22], "Si66": [8.34, 9.19, 9.41], "Si67": [9.95, 9.41, 3.14], "Si68": [3.11, 4.68, 0.42], "Si69": [2.07, 8.8, 1.75], "Si70": [3.39, 1.04, 4.69], "Si71": [2.76, 0.76, 0.57], "Si72": [5.68, 3.25, 9.38], "Si73": [6.94, 5.61, 9.91], "Si74": [6.44, 10.62, 7.35], "Si75": [1.4, 4.75, 3.05], "Si76": [4.68, 0.23, 2.08], "Si77": [8.56, 3.54, 10.53], "Si78": [7.62, 5.35, 2.2], "Si79": [7.73, 0.42, 2.46], "Si80": [8.31, 1.43, 9.26], "Si81": [0.03, 0.45, 5.46], "Si82": [3.52, 10.02, 8.53], "Si83": [10.05, 1.04, 0.24], "Si84": [0.92, 6.4, 0.55], "Si85": [4.72, 7.88, 3.34], "Si86": [3.43, 2.38, 8.95], "Si87": [5.4, 6.75, 0.8], "Si88": [5.9, 2.08, 3.99], "Si89": [7.67, 7.37, 7.05], "Si90": [4.92, 2.91, 6.47], "Si91": [7.75, 1.63, 6.09], "Si92": [7.14, 9.31, 4.81], "Si93": [3.21, 7.25, 9.87], "Si94": [9.61, 6.15, 8.97], "Si95": [9.91, 2.84, 5.18], "Si96": [3.59, 2.8, 2.58], "Si97": [9.41, 7.81, 1.01], "Si98": [4.15, 9.3, 5.74], "Si99": [8.1, 4.95, 5.23], "Si100": [0.47, 5.53, 5.91], "Si101": [5.34, 4.91, 4.3], "Si102": [8.87, 2.61, 2.54], "Si103": [2.08, 7.7, 7.17], "Si104": [0.91, 1.52, 2.78], "Si105": [9.96, 6.51, 3.39], "Si106": [2.89, 6.87, 4.43], "Si107": [6.92, 9.07, 1.65], "Si108": [1.61, 4.97, 8.63], "Si109": [10.02, 8.13, 5.72], "Si110": [5.72, 8.21, 8.82], "Si111": [1.89, 2.71, 6.55], "Sr112": [1.6, 10.38, 6.49]}}, "gap_in_hse06_ev": 4.1, "gap_in_r2scan_ev": 3.12, "levels": [{"charges": "0/−1", "above_valence_edge_in_hse06_ev": 2.85, "below_conduction_edge_in_hse06_ev": 1.25, "above_valence_edge_in_r2scan_ev": 2.15, "notes_on_hse06": ["Here a carrier lies mainly on the film's atoms beyond the defect's first neighbours at charge 0 and −1, in a trap that the film has anyway or that the defect made."]}, {"charges": "−1/−2", "above_valence_edge_in_hse06_ev": 1.73, "below_conduction_edge_in_hse06_ev": 2.37, "above_valence_edge_in_r2scan_ev": 0.89, "notes_on_hse06": ["Here a carrier lies mainly on the film's atoms beyond the defect's first neighbours at charge −1, in a trap that the film has anyway or that the defect made."]}, {"charges": "0/−2", "above_valence_edge_in_hse06_ev": 2.29, "below_conduction_edge_in_hse06_ev": 1.81, "above_valence_edge_in_r2scan_ev": 1.52, "notes_on_hse06": ["Here a carrier lies mainly on the film's atoms beyond the defect's first neighbours at charge 0, in a trap that the film has anyway or that the defect made."]}], "states_in_hse06": [{"charge": "0", "unpaired_electrons": 0, "carriers": "some trapped elsewhere in the film", "lowest_of_the_charges_tried_at_fermi_levels": "below 2.29 eV", "formation_energy_in_r2scan_ev": 1.19, "correction_included_in_hse06_ev": 0.06, "bonds_of_the_added_Sr": "N at 2.34, N at 2.36, N at 2.54, N at 2.55, N at 2.69 Å", "new_bonds_between_anions": ["N15–N49 at 1.46 Å"], "trapped_pairs": [{"what": "two holes, in a new bond", "mainly_on": [{"atom": "N15", "from_the_added_atom_angstrom": 4.7, "bonds": "N at 1.46, Si at 1.70, Si at 1.78 Å"}, {"atom": "N49", "from_the_added_atom_angstrom": 6.1, "bonds": "N at 1.46, Si at 1.74, Si at 1.78 Å"}]}], "unpaired_electrons_tried_in_either_method": [0, 2], "starts": {"HSE06": 4, "r²SCAN": 26}, "largest_force_ev_per_angstrom": 0.019, "relaxed_positions_of_atoms_that_moved_over_0.15_angstrom": {"N3": [-0.24, 9.96, 6.22], "N5": [2.82, 4.28, 2.03], "N6": [0.68, 3.88, 5.85], "N8": [2.05, 9.31, 8.05], "N15": [3.73, 10.9, 4.63], "N28": [1.54, 1.25, 6.0], "N30": [10.3, 2.66, 3.43], "N34": [3.44, 2.69, 5.81], "N36": [1.84, 5.76, 4.62], "N43": [3.16, 8.15, 5.83], "N49": [4.87, 0.52, 3.72], "N64": [9.5, 1.31, 5.81], "Si70": [2.89, 1.32, 4.95], "Si75": [1.76, 5.13, 3.04], "Si88": [5.84, 1.97, 4.07], "Si98": [4.27, 9.52, 5.62], "Si103": [2.04, 7.88, 7.18], "Si106": [2.91, 7.08, 4.5], "Si111": [1.89, 2.91, 6.5], "Sr112": [0.57, 11.13, 8.1]}}, {"charge": "−1", "unpaired_electrons": 1, "carriers": "some trapped elsewhere in the film", "formation_energy_in_r2scan_ev": 3.34, "correction_included_in_hse06_ev": 0.3, "bonds_of_the_added_Sr": "N at 2.35, N at 2.36, N at 2.54, N at 2.55, N at 2.69 Å", "new_bonds_between_anions": ["N15–N49 at 1.46 Å"], "atoms_with_most_spin": [{"atom": "Si75", "spin": 0.59, "from_the_added_atom_angstrom": 6.9, "bonds": "N at 1.74, N at 1.78, N at 1.79 Å"}], "trapped_pairs": [{"what": "two holes, in a new bond", "mainly_on": [{"atom": "N15", "from_the_added_atom_angstrom": 4.7, "bonds": "N at 1.46, Si at 1.70, Si at 1.78 Å"}, {"atom": "N49", "from_the_added_atom_angstrom": 6.1, "bonds": "N at 1.46, Si at 1.74, Si at 1.77 Å"}]}], "other_minima": [{"uncorrected_energy_over_this_in_hse06_ev": 0.21, "unpaired_electrons": 1}, {"uncorrected_energy_over_this_in_hse06_ev": 1.2, "unpaired_electrons": 1, "carriers": "on or beside the defect"}], "unpaired_electrons_tried_in_either_method": [1], "starts": {"HSE06": 4, "r²SCAN": 12}, "largest_force_ev_per_angstrom": 0.02, "relaxed_positions_of_atoms_that_moved_over_0.15_angstrom": {"N3": [-0.25, 9.96, 6.22], "N4": [8.93, 1.05, 1.67], "N5": [2.88, 4.32, 2.02], "N6": [0.66, 3.88, 5.85], "N7": [0.72, 6.1, 2.23], "N8": [2.04, 9.32, 8.05], "N15": [3.71, 10.9, 4.62], "N28": [1.53, 1.25, 6.0], "N30": [10.2, 2.55, 3.46], "N34": [3.42, 2.7, 5.8], "N36": [1.82, 5.83, 4.66], "N43": [3.14, 8.17, 5.83], "N49": [4.86, 0.51, 3.72], "N51": [7.31, 1.76, 3.31], "N64": [9.5, 1.32, 5.87], "Si70": [2.87, 1.32, 4.94], "Si75": [1.62, 4.91, 3.13], "Si88": [5.81, 1.96, 4.07], "Si98": [4.25, 9.53, 5.61], "Si102": [8.72, 2.52, 2.62], "Si103": [2.02, 7.89, 7.17], "Si106": [2.9, 7.09, 4.49], "Si111": [1.87, 2.92, 6.5], "Sr112": [0.57, 11.14, 8.1]}}, {"charge": "−2", "unpaired_electrons": 0, "lowest_of_the_charges_tried_at_fermi_levels": "above 2.29 eV", "formation_energy_in_r2scan_ev": 4.23, "correction_included_in_hse06_ev": 0.3, "bonds_of_the_added_Sr": "N at 2.34, N at 2.36, N at 2.52, N at 2.56, N at 2.68 Å", "other_minima": [{"uncorrected_energy_over_this_in_hse06_ev": 1.85, "unpaired_electrons": 0, "carriers": "some trapped elsewhere in the film"}], "unpaired_electrons_tried_in_either_method": [0], "starts": {"HSE06": 2, "r²SCAN": 9}, "largest_force_ev_per_angstrom": 0.026, "relaxed_positions_of_atoms_that_moved_over_0.15_angstrom": {"N3": [-0.29, 9.97, 6.22], "N6": [0.67, 3.87, 5.91], "N8": [2.06, 9.26, 7.98], "N15": [3.28, 10.57, 4.82], "N27": [6.2, 10.57, 1.09], "N28": [1.44, 1.28, 6.04], "N34": [3.42, 2.59, 5.83], "N49": [5.68, 0.6, 3.27], "N51": [7.6, 2.03, 3.42], "N64": [9.45, 1.31, 5.69], "Si70": [2.87, 1.14, 5.04], "Si76": [4.83, 0.19, 1.88], "Si79": [7.38, 0.52, 2.54], "Si83": [9.91, 1.02, 0.36], "Si98": [4.12, 9.43, 5.63], "Si111": [1.89, 2.89, 6.51], "Sr112": [0.58, 11.07, 8.11]}}]}